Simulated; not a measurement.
{"formula": "C3H5ClCu2N4S", "space_group": "C2/c", "property": "effective masses", "method": {"name": "r²SCAN+rVV10 without spin–orbit coupling or phonons, as the bare bands' conductivity masses, averaged over each edge's carriers at 300 K", "program": "The DFT code and BoltzTraP2 26.3.1"}, "notes": ["A carrier's mass is the harmonic mean over directions.", "The distance to the next band is the least at one k-point, among the states within 0.1 eV of the edge.", "A density-of-states mass gives the effective density of states at 300 K, and can lie under the conductivity mass where a band isn't parabolic.", "Values are capped at 50 mₑ. A heavier mass is only rough, and the interpolation's noise can make it far too light.", "Coordinates of k are in the reciprocal axes of the conventional cell.", "The remaining notes are on the crystal's structure and ground state.", "r²SCAN+rVV10 puts Cu's and Ag's filled d levels too high, so such a compound's gap is typically 0.6 to 1.1 eV too narrow, and can close."], "caution": "Some of these results are doubtful; see the notes after them.", "structure": {"cell": {"a": 11.036, "b": 8.22, "c": 17.183, "beta": 103.38}, "sites": [["Cu", "8f", 0.1373, 0.1174, 0.0045], ["Cu", "8f", 0.1432, 0.2356, 0.8131], ["C", "8f", 0.0857, 0.4178, 0.3812], ["C", "8f", 0.0869, 0.2345, 0.3844], ["C", "8f", 0.1907, 0.0673, 0.6599], ["N", "8f", 0.0121, 0.1712, 0.6539], ["N", "8f", 0.0146, 0.1198, 0.582], ["N", "8f", 0.1258, 0.0502, 0.584], ["N", "8f", 0.1222, 0.1416, 0.7042], ["H", "8f", -0.0087, 0.4665, 0.3654], ["H", "8f", 0.0328, 0.1819, 0.3287], ["H", "8f", 0.0452, 0.1958, 0.4331], ["H", "8f", 0.1342, 0.4737, 0.4374], ["H", "8f", 0.1813, 0.1852, 0.3962], ["S", "8f", 0.1562, 0.4954, 0.3022], ["Cl", "8f", 0.2096, 0.3589, 0.0761]], "relaxed_in": "r²SCAN+rVV10", "starting_structure": "a measured one from the Crystallography Open Database"}, "values": {"electron_mass_mₑ": 20, "electron_masses_by_direction_mₑ": {"at 9° from c": 14, "at 9° from the normal to the bc plane": 23, "along b": 31}, "electron_density_of_states_mass_mₑ": 12, "effective_density_of_conduction_states_at_300_K_per_cm3": 1.1e+21, "conduction_bottom_at": "zone-boundary point k = (0.5, 0.5, 0)", "distance_to_the_next_conduction_band_eV": 0.0, "hole_mass_mₑ": 28, "hole_masses_by_direction_mₑ": {"at 15° from the normal to the ab plane": 14, "at 15° from a": 44, "along b": "over 50"}, "hole_density_of_states_mass_mₑ": 12, "effective_density_of_valence_states_at_300_K_per_cm3": 1.1e+21, "valence_top_at": "zone-boundary point k = (1, 0, 0)", "distance_to_the_next_valence_band_eV": 0.0}, "ground_state": {"method": "r²SCAN+rVV10", "program": "dft", "energy_above_hull_meV_per_atom": 300, "magnetic_order": "none"}, "notes_on_the_results": {"notes": ["Holes, whose edge lies at the zone-boundary point k = (1, 0, 0): 13.5 mₑ at 15° from the normal to the ab plane, 43.6 at 15° from a and 110 along b, with a harmonic mean of 28.2. Their density-of-states mass, with all bands and valleys, is 12.4 mₑ. At the edge's own wavevector, the next band lies 0.08 eV lower. Among the states within 0.1 eV of the edge, that vertical distance falls to zero."], "on_the_method": {"known_error": "We have no test on bands as narrow as its electrons' and holes', whose masses depend strongly on the functional, and whose real carriers often hop as small polarons."}}, "run_times": {"this_property": ["r²SCAN+rVV10 single point with band energies, 5 runs (64 atoms, 15 k-points): from 20 s (bands at 24 k-points) to 2.8 min (bands at 320 k-points) on 16 vCPUs (AMD EPYC), summing to 6.7 min.", "BoltzTraP2, band interpolation and Boltzmann transport (64 atoms, 18 bands, 176 irreducible k-points): 5 s on 4 vCPUs (AMD EPYC).", "Together these used 1.8 vCPU-hours."]}}